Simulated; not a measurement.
{"formula": "CaGe4O9", "space_group": "C2", "property": "band gap under pressure", "method": {"name": "r²SCAN, from cells of slightly less and more volume with the shape and atoms relaxed, at 0 K", "program": "dft", "known_error": "In our tests of r²SCAN on nine mostly stiff crystals without moments, the gap's dE/d ln V was on average 1.0 eV from the measured one and its dE/dP 7 meV per GPa, though a soft crystal's error per GPa can be many times that."}, "notes": ["The remaining notes are on the crystal's structure and ground state.", "The gap in r²SCAN is typically 20 to 30% too narrow, by our tests."], "values": {"gap_slope_with_pressure_meV_per_GPa": 64.3, "gap_slope_with_log_volume_eV": -7.94, "least_direct_gap_slope_with_log_volume_eV": -7.83, "hydrostatic_bulk_modulus_GPa": 124}, "structure": {"cell": {"a": 7.208, "b": 11.119, "c": 4.715, "beta": 116.13}, "sites": [["Ca", "2a", 0, 0, 0], ["Ge", "2a", 0, 0.6865, 0], ["Ge", "2b", 0, 0.5105, 0.5], ["Ge", "4c", 0.2249, 0.286, 0.3173], ["O", "2a", 0, 0.2295, 0], ["O", "4c", 0.1051, 0.8168, 0.8467], ["O", "4c", 0.1441, 0.5718, 0.8755], ["O", "4c", 0.2017, 0.4211, 0.4918], ["O", "4c", 0.2218, 0.6731, 0.4023]], "relaxed_in": "r²SCAN", "starting_structure": "a calculated one from the Open Quantum Materials Database"}, "ground_state": {"method": "r²SCAN", "program": "dft", "energy_above_hull_meV_per_atom": 27, "band_gap_eV": 3.99, "magnetic_order": "none"}, "notes_on_the_results": {"notes": ["With 2% less and more volume (steps of 0.02 in ln V), and the shape and atoms relaxed, the pressure changes by +2.59 and −2.35 GPa, which is a bulk modulus of 124 GPa. Each 1% of volume changes a by 0.38%, b by 0.42% and c by 0.16%, and the angles too.", "The r²SCAN gap changes by +159 meV when squeezed and by −159 meV when stretched, so dE/d ln V is −7.94 eV and dE/dP is 64.3 meV per GPa.", "The least direct gap changes by +156 meV when squeezed and by −158 meV when stretched, so its dE/d ln V is −7.83 eV and its dE/dP is 63.4 meV per GPa."]}, "run_times": {"this_property": ["r²SCAN relaxation in a fixed cell, 7 runs (14 atoms, 240 k-points): from 15 s (2 steps) to 26 s (5 steps) on 16 vCPUs (AMD EPYC), summing to 2.4 min.", "r²SCAN single point with band energies, 3 runs (14 atoms, 60 k-points): from 21 s (bands at 46 k-points) to 27 s (bands at 72 k-points) on 4 vCPUs (AMD EPYC), summing to 74 s.", "Together these used 43 vCPU-minutes."]}}